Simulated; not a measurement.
{"property": "migration barrier of a dopant or an impurity", "host": "GeO2", "host_structure": "rutile", "guest": "Ru", "defect": "interstitial Ru", "charge": 2, "unpaired_electrons": 0, "choice_of_charge": "A rough first look in r²SCAN tried the charges +4, +3, +2 and +1. This one was taken as the lowest of those over part of the gap. It needn't be the stable one at a given Fermi level.", "definition": "The highest point of the lowest path that was found on which the guest can travel without end in at least one direction, counted from the defect's lowest form (a form is a relaxed local minimum), at a fixed charge and spin. As for diffusion in equilibrium, the path needn't pass through that form, though a guest that starts there has to get out of it first. The guest may take a host atom's site while that atom stays beside it (within 3.3 Å for the lowest form, unless the path has a lower one, and about 4.7 Å on the way, or 0.3 Å more in the larger cell). It leaves out the energy to form the defect, and any trapping at others.", "method": "Plane-wave PAW DFT in our DFT code, on the host's r²SCAN lattice, with the supercell fixed and all atoms free. Forms were relaxed from many starts and joined by climbing-image elastic bands, in r²SCAN at 420 eV, in 96 sites with one mean-value k-point. The search then went on from its low forms and hops in 288 sites with one mean-value k-point. In all it took 117 relaxations and 106 bands in r²SCAN. r²SCAN's barrier is from single points on the deciding structures, at 520 eV with 2×2×2 k-points. HSE06's adds to each of those the change from r²SCAN to HSE06 in the 96-site cell, where both relaxed the forms and the bands. HSE06 had no search of its own. The barrier has no spin polarisation. Single points at 420 eV, with the searches' k-points, then tested the lowest form and the highest saddle against r²SCAN's triplet and, if that lay under 2.5 eV above, against a start with opposite spins. Warnings about magnetism can come from those. A charged cell has a uniform background, and no correction, which would nearly cancel in a barrier. There is no zero-point, thermal, spin–orbit or added dispersion term.", "known_errors": "Against measured barriers of interstitials, r²SCAN missed 13 in covalent semiconductors, mostly silicon, by 0.11 eV on average (at worst 0.75 too low); 5 of H, Li and He in TiO₂, SnO₂ and In₂O₃ by 0.42 eV on average (at worst 1.15 too low); and 10 loosely measured ones, most in nitrides, by 0.43 eV on average (at worst 1.15 too low). HSE06 did about as well. None was of a halogen or in HfO₂, ZrO₂ or Al₂O₃, and a measured barrier can include trapping or be along a harder direction. The search can miss a lower form or path. A second one, with other random starts and twice the effort, moved 3 of 97 barriers by over 0.1 eV. VASP, on the same structures, came within 0.02 eV of 18 r²SCAN barriers of closed-shell defects in hosts with a gap, on average, and 0.11 at worst.", "migration_barrier_eV": {"r2SCAN": 2.65, "HSE06": 2.72}, "r2SCAN_barrier_is_for_travel": "along [1 0 0]", "directions": {"about": "These are r²SCAN's as relaxed, and those by extent count from form A. Directions and planes are in the conventional cell, and stand for their equivalents, which together may span more dimensions than one path does. All but the lowest had a lighter search, and so are upper bounds.", "r2SCAN_barriers_by_extent_of_travel_eV": {"along [1 0 0]": 2.65, "in all three dimensions": 2.76}}, "path": {"about": "Structures and energies here are r²SCAN's as relaxed, before the final single points, and energies count from form A. A letter stands for all of a form's copies by symmetry, and a hop may be taken either way. Up to five of the lowest forms are listed, with those on the path. Other atoms than those named may lie well off their sites.", "forms": {"A": {"r2SCAN_energy_eV": 0.0, "is": "Ru between the sites. Nearest to the guest are 6 O at 1.96 to 2.11 Å and 1 Ge at 2.33 Å."}, "B": {"r2SCAN_energy_eV": 1.36, "is": "Ru on a site of Ge, with a displaced Ge atom 2.2 Å from it. Nearest to the guest are 6 O at 1.95 to 2.16 Å and 1 Ge at 2.24 Å."}, "C": {"r2SCAN_energy_eV": 1.74, "is": "Ru on a site of Ge, with a displaced Ge atom 2.4 Å from it. Nearest to the guest are 6 O at 1.97 to 2.14 Å and 1 Ge at 2.35 Å."}, "D": {"r2SCAN_energy_eV": 1.76, "is": "Ru on a site of Ge, with a displaced Ge atom 2.5 Å from it. Nearest to the guest are 6 O at 2.01 to 2.10 Å and 1 Ge at 2.45 Å."}, "E": {"r2SCAN_energy_eV": 1.81, "is": "Ru on a site of Ge, with a displaced Ge atom 3.3 Å from it. Nearest to the guest are 6 O at 2.01 to 2.04 Å."}, "F": {"r2SCAN_energy_eV": 2.06, "is": "Ru on a site of Ge, with a displaced Ge atom 3.6 Å from it. Nearest to the guest are 6 O at 2.01 to 2.09 Å."}}, "hops": [{"hop": 1, "between": ["A", "B"], "largest_moves": "Ru by 1.9 Å and Ge by 1.8 Å", "r2SCAN_energies_along_it_eV": [0.0, 0.48, 1.69, 2.01, 2.65, 1.94, 1.36], "is_the_highest": true, "its_moments_or_occupations_change_on_the_way": true}, {"hop": 2, "between": ["F", "B"], "largest_moves": "Ge by 2.9 Å", "r2SCAN_energies_along_it_eV": [2.06, 2.65, 2.27, 1.69, 1.62, 1.47, 1.36]}, {"hop": 3, "between": ["F", "E"], "largest_moves": "Ge by 1.2 Å", "r2SCAN_energies_along_it_eV": [2.06, 2.41, 2.06, 1.86, 1.81]}, {"hop": 4, "between": ["A", "A"], "largest_moves": "Ru by 0.4 Å", "r2SCAN_energies_along_it_eV": [0.0, 0.04, 0.08, 0.04, 0.0]}], "a_sequence_of_hops_that_repeats": [1, 2, 3, 3, 2, 1, 4], "at_the_highest_saddle": "Nearest to the guest are 3 O at 1.85 to 1.88 Å and 1 Ge at 2.19 Å."}, "r2SCAN_as_relaxed_by_sites_in_the_supercell_eV": {"96": 2.63, "288": 2.65, "96, for the larger cell's form and saddle": 2.62}, "structures": {"about": "The cells are the host's r²SCAN ones. The atoms are those within 4.5 Å of the guest, in Å from it, as r²SCAN relaxed them. The saddle needn't lie beside the lowest form.", "space_group": "P4_2/mnm (136)", "conventional_cell_ang": [[4.41, 0.0, 0.0], [0.0, 4.41, 0.0], [0.0, 0.0, 2.87]], "supercell_ang": [[8.821, 8.821, 8.609], [8.821, -8.821, -8.609], [-8.821, 8.821, -8.609]], "lowest_form": ["Ru 0.00 0.00 0.00", "O 1.11 1.62 0.00", "O -0.76 -1.82 0.00", "O -1.09 0.95 1.47", "O -1.09 0.95 -1.47", "O 1.44 -0.81 1.32", "O 1.44 -0.81 -1.32", "Ge -2.33 0.00 0.00", "Ge 2.66 -0.08 0.00", "Ge 0.21 2.42 1.47", "Ge 0.21 2.42 -1.48", "Ge 0.18 -2.48 1.45", "Ge 0.18 -2.48 -1.45", "O -0.65 -1.42 2.81", "O -0.65 -1.42 -2.82", "O -0.68 3.17 0.00", "O -2.87 -0.86 1.46", "O -2.87 -0.86 -1.47", "O 1.07 1.40 2.84", "O 1.07 1.40 -2.85", "O 1.14 -3.19 0.00", "Ge -1.96 -0.01 2.88", "Ge -1.96 -0.01 -2.88", "O 3.27 0.83 1.43", "O 3.27 0.83 -1.44", "O -3.39 1.41 0.00", "Ge 2.37 0.02 2.87", "Ge 2.37 0.02 -2.87", "O 3.79 -1.45 0.00", "O -1.15 -3.73 1.46", "O -1.15 -3.73 -1.46", "O 1.57 3.65 1.45", "O 1.57 3.65 -1.45", "O -0.65 3.13 2.91", "O -0.65 3.13 -2.91", "O 1.09 -3.11 2.88", "O 1.09 -3.11 -2.88"], "highest_saddle": ["Ru 0.00 0.00 0.00", "O -0.70 1.71 0.00", "O -0.19 -0.93 1.62", "O -0.19 -0.93 -1.62", "Ge 2.17 0.32 0.00", "O 1.67 1.04 1.62", "O 1.67 1.04 -1.62", "O 2.16 -1.44 0.00", "O -2.34 -1.28 0.00", "Ge 0.72 0.06 2.93", "Ge 0.72 0.06 -2.94", "O -0.65 -2.99 0.00", "Ge -1.57 -2.21 1.47", "Ge -1.57 -2.21 -1.47", "Ge -1.58 2.40 1.46", "Ge -1.58 2.40 -1.46", "O -0.63 1.44 2.84", "O -0.63 1.44 -2.84", "O -2.83 0.95 1.43", "O -2.83 0.95 -1.43", "Ge -3.71 0.10 0.00", "O 2.09 -1.29 2.85", "O 2.09 -1.29 -2.85", "O 2.06 3.16 0.00", "O 3.65 1.37 0.00", "O -0.17 3.69 1.45", "O -0.17 3.69 -1.45", "O -2.40 -1.30 2.89", "O -2.40 -1.30 -2.89", "Ge 2.99 -2.28 1.48", "Ge 2.99 -2.28 -1.48", "O -2.43 3.23 0.00", "O 1.57 -3.50 1.44", "O 1.57 -3.50 -1.44", "Ge 2.93 2.50 1.54", "Ge 2.93 2.50 -1.54", "O -0.68 -3.04 2.89", "O -0.68 -3.04 -2.90", "O -0.14 -0.78 4.33", "O -0.14 -0.78 -4.33", "Ge 0.70 -4.36 0.00"]}, "warnings_in_any_run_including_those_set_aside": {"cutoff_below_recommended": "The cutoff of 420 eV is below the recommended 500 eV.", "changed_orbitals": "An atom's p, d or f electrons moved to other orbitals or atoms between two SCF runs.", "neb_electronic_states": "The barrier may be based on energies from two different electronic states.", "barrier_in_doubt": "The path is highest at an end point, so it has no barrier, to the accuracy of force_tolerance.", "neb_end_point": "The first end point is at least 0.212 eV higher than another geometry on the same side of the energy maximum, so the barrier from this end point is underestimated.", "lost_moment": "An atom or the cell lost its initial magnetic moment."}, "run_times": ["a first look at one charge, with several r²SCAN relaxations side by side, in our DFT code (97 atoms): 585 s on 16 vCPUs (AMD EPYC).", "a stretch of the search, which is many r²SCAN relaxations and elastic bands, in our DFT code, 5 runs (97 to 289 atoms): 5,056 to 7,201 s each on 16 vCPUs (AMD EPYC).", "r²SCAN single point, in our DFT code, 3 runs (97 atoms): 20 to 26 s each on 16 vCPUs (AMD EPYC).", "r²SCAN single point, at the higher cutoff and on the finer mesh, in our DFT code, 4 runs (289 atoms): 328 to 441 s each on 16 vCPUs (AMD EPYC).", "relaxations in r²SCAN and then in HSE06, in our DFT code (97 atoms): 86 s on 16 vCPUs (AMD EPYC).", "elastic bands in r²SCAN and then in HSE06, with their ends' relaxations, in our DFT code, 3 runs (97 atoms): 487 to 738 s each on 16 vCPUs (AMD EPYC).", "HSE06 single point, in our DFT code (97 atoms): 70 s on 16 vCPUs (AMD EPYC).", "r²SCAN single points that test a closed shell against spin-polarised states, in our DFT code (289 atoms): 799 s on 16 vCPUs (AMD EPYC).", "r²SCAN and HSE06 single points that test a closed shell against spin-polarised states, in our DFT code, 2 runs (97 atoms): 453 to 460 s each on 16 vCPUs (AMD EPYC)."]}